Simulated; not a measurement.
{"formula": "InGeNbO6", "space_group": "P4_2nm", "property": "band gap", "method": {"name": "HSE06, without phonons or spin–orbit coupling, but for the values that name the coupling", "program": "dft", "known_error": "In our tests on 25 oxides of early transition metals to which it gave 2 to 4 eV, HSE06 missed the measured gap, mostly an edge of absorption, by 0.4 eV on average, and was usually too wide."}, "values": {"band_gap_eV": 3.72, "gap_type": "direct", "valence_top_at": "Γ", "conduction_bottom_at": "Γ", "least_direct_gap_eV": 3.72, "band_gap_with_spin_orbit_eV": 3.72}, "structure": {"cell": {"a": 4.687, "c": 9.209}, "sites": [["In", "2a", 0, 0, 0], ["Ge", "2a", 0, 0, 0.3312], ["Nb", "2a", 0, 0, 0.6699], ["O", "4c", 0.1794, 0.1794, 0.4915], ["O", "4c", 0.1988, 0.1988, 0.1831], ["O", "4c", 0.2131, 0.2131, 0.8165]], "relaxed_in": "r²SCAN", "starting_structure": "a calculated one from the Alexandria database"}, "ground_state": {"method": "r²SCAN", "program": "dft", "energy_above_hull_meV_per_atom": 67, "band_gap_eV": 2.61, "magnetic_order": "none"}, "notes_on_the_results": {"notes": ["Spin–orbit coupling doesn't change the gap in r²SCAN on this structure, and so is taken not to change HSE06's."]}, "run_times": {"this_property": ["HSE06 single point with band energies (18 atoms, 75 k-points, bands at 4 k-points): 28 s on 16 vCPUs (AMD EPYC).", "r²SCAN+SOC single point with band energies (18 atoms, 75 k-points, with a search for the band edges over many further k-points): 43 s on 16 vCPUs (AMD EPYC).", "Together these used 19 vCPU-minutes.", "Of these, the runs added for a study of the band edges with spin–orbit coupling (methods run: r²SCAN+SOC) used 11 vCPU-minutes.", "A calculation may also rest on runs that weren't added for it."]}}